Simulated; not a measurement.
{"formula": "Ni2InO4", "space_group": "Fd-3m", "property": "plasma frequency and Fermi velocity", "method": {"name": "r²SCAN+U (U = 2.4 eV on Ni)", "program": "The DFT code and BoltzTraP2 26.3.1", "known_error": "In our tests on 28 metals, its plasma frequencies missed the measured ones by 13% in the median and were mostly too high, most of all in the magnets Fe and FeSn, at 1.7 and 2.6 times the measured."}, "notes": ["BoltzTraP2 interpolated the bands from 120 irreducible k-points. The sums over the Fermi surface are at 300 K, without spin–orbit coupling. The plasma frequency is Drude's, unscreened. All electrons are taken to have one mean free path λ, which isn't calculated. Correlations that make electrons heavier are left out.", "These figures depend on the U, and this method can leave a real Mott insulator metallic.", "These are the figures of the magnetic order that is given, and can change much with that order.", "The remaining notes are on the crystal's structure and ground state.", "r²SCAN+U can choose the wrong magnetic order, or give one to a crystal that really has none."], "caution": "The crystal's structure or ground state is in some doubt; see the notes after the results.", "values": {"plasma_frequency_eV": 1.74, "rms_fermi_velocity_1e5_m_per_s": 1.75, "resistivity_times_mean_free_path_1e-16_ohm_m2": 31.4, "spin_polarisation_of_current_percent": 100}, "structure": {"origin_choice": 2, "cell": {"a": 8.528}, "sites": [["Ni", "16c", 0, 0, 0], ["In", "8b", 0.375, 0.375, 0.375], ["O", "32e", 0.2357, 0.2357, 0.2357]], "relaxed_in": "r²SCAN+U (U = 2.4 eV on Ni)", "starting_structure": "a calculated one from the Open Quantum Materials Database"}, "ground_state": {"method": "r²SCAN+U", "program": "dft", "energy_above_hull_meV_per_atom": 63, "magnetic_order": "ferromagnetic"}, "notes_on_the_results": {"notes": ["The mean plasma frequency is 1.74 eV for the majority spin and 0.00 eV for the minority spin, which add in squares. In these sums the two spins have 0.42 and 0.00 states per eV and atom. With one relaxation time, the current's spin polarisation is 100%, in favour of the majority spin.", "The remaining notes are on the crystal's structure and ground state.", "The crystal comes out as a metal with its U, which suits insulators: a U favours moments, and an order of charges or orbitals that would open a gap can be missed."]}, "run_times": {"this_property": ["r²SCAN+U single point with band energies, 5 runs (14 atoms, 8×8×8 k-mesh, spin-polarised): from 9 s (bands at 29 k-points) to 30 s (bands at 320 k-points) on 16 vCPUs (AMD EPYC), summing to 89 s.", "BoltzTraP2, band interpolation and Boltzmann transport, 3 runs (14 atoms, 8 bands): from 5 s (56 irreducible k-points) to 7 s (120 irreducible k-points) on 4 vCPUs (AMD EPYC), summing to 18 s.", "Together these used 25 vCPU-minutes."]}}